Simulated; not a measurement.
{"formula": "C10H7ClN2O2", "space_group": "P2_1", "property": "effective masses", "method": {"name": "r²SCAN+rVV10 without spin–orbit coupling or phonons, as the bare bands' conductivity masses, averaged over each edge's carriers at 300 K", "program": "The DFT code and BoltzTraP2 26.3.1"}, "notes": ["A carrier's mass is the harmonic mean over directions.", "The distance to the next band is the least at one k-point, among the states within 0.1 eV of the edge.", "Values are capped at 50 mₑ. A heavier mass is only rough, and the interpolation's noise can make it far too light.", "Coordinates of k are in the reciprocal axes of the conventional cell."], "caution": "The crystal's structure or ground state is in some doubt; see the notes after the results.", "values": {"electron_mass_mₑ": 3.5, "electron_masses_by_direction_mₑ": {"along b": 2.1, "along a": 2.6, "normal to the ab plane": "over 50"}, "electron_density_of_states_mass_mₑ": 5.6, "effective_density_of_conduction_states_at_300_K_per_cm3": 3.3e+20, "conduction_bottom_at": "near k = (0.49, 0.47, −0.6)", "distance_to_the_next_conduction_band_eV": 0.0, "hole_mass_mₑ": 7.9, "hole_masses_by_direction_mₑ": {"along b": 3.0, "at 2° from c": 23, "at 2° from the normal to the bc plane": "over 50"}, "hole_density_of_states_mass_mₑ": 8.0, "effective_density_of_valence_states_at_300_K_per_cm3": 5.7e+20, "valence_top_at": "Γ", "distance_to_the_next_valence_band_eV": 0.1}, "structure": {"cell": {"a": 5.432, "b": 5.298, "c": 15.527, "beta": 97.99}, "sites": [["C", "2a", -0.005, -0.0171, 0.417], ["C", "2a", 0.1407, 0.3505, 0.9274], ["C", "2a", 0.1752, 0.2057, 0.8552], ["C", "2a", 0.275, 0.9422, 0.301], ["C", "2a", 0.323, 0.0897, 0.2214], ["C", "2a", 0.352, 0.2826, 0.8043], ["C", "2a", 0.3905, 0.1418, 0.7241], ["C", "2a", 0.4228, 0.7342, 0.3252], ["C", "2a", 0.4392, 0.633, 0.9023], ["C", "2a", 0.4876, 0.5, 0.829], ["H", "2a", 0.0017, 0.2942, 0.9679], ["H", "2a", 0.0178, 0.2022, 0.3056], ["H", "2a", 0.0715, 0.2891, 0.5833], ["H", "2a", 0.0647, 0.0389, 0.8384], ["H", "2a", 0.1366, 0.0094, 0.4734], ["H", "2a", 0.159, 0.6117, 0.5788], ["H", "2a", 0.4576, 0.3042, 0.079], ["O", "2a", 0.2019, 0.2801, 0.2021], ["O", "2a", 0.2613, 0.9548, 0.7015], ["N", "2a", 0.0908, 0.0441, 0.3369], ["N", "2a", 0.2687, 0.5615, 0.9511], ["Cl", "2a", 0.3977, 0.5626, 0.4189]], "relaxed_in": "r²SCAN+rVV10", "starting_structure": "a measured one from the Crystallography Open Database"}, "ground_state": {"method": "r²SCAN+rVV10", "program": "dft", "energy_above_hull_meV_per_atom": 319, "magnetic_order": "none"}, "notes_on_the_results": {"notes": ["Electrons, whose edge lies at a point near k = (0.49, 0.47, −0.6): 2.12 mₑ along b, 2.56 along a and 140 normal to the ab plane, with a harmonic mean of 3.45. Their density-of-states mass, with all bands and valleys, is 5.62 mₑ. At the edge's own wavevector, the next band lies 0.01 eV higher. Among the states within 0.1 eV of the edge, that vertical distance falls to zero.", "Holes, whose edge lies at Γ: 3.02 mₑ along b, 23.1 at 2° from c and 130 at 2° from the normal to the bc plane, with a harmonic mean of 7.85. Their density-of-states mass, with all bands and valleys, is 7.98 mₑ. At the edge's own wavevector, the next band lies 0.29 eV lower. Among the states within 0.1 eV of the edge, that vertical distance falls to about 0.10 eV.", "The remaining notes are on the crystal's structure and ground state.", "The crystal's relaxation moved far from the starting structure.", "Its volume ends 7% smaller than in the measured structure from which it began. The calculation leaves out thermal and zero-point expansion.", "In our tests on crystals of molecules, so narrow a gap in r²SCAN+rVV10 was typically 25 to 40% narrower than HSE06's, which may itself be too narrow."], "on_the_method": {"known_error": "We have no test on crystals of molecules or on bands as narrow as its electrons' and holes', whose masses depend strongly on the functional, and whose real carriers often hop as small polarons."}}, "run_times": {"this_property": ["r²SCAN+rVV10 single point with band energies, 6 runs (44 atoms, 24 k-points): from 7 s (bands at 2 k-points) to 86 s (bands at 320 k-points) on 16 vCPUs, summing to 4.5 min.", "BoltzTraP2, band interpolation and Boltzmann transport (44 atoms, 4 bands, 486 irreducible k-points): 3 s on 4 vCPUs (Intel Xeon).", "Together these used 72 vCPU-minutes."]}}